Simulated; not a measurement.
{"formula": "Na3LiZn2H8", "space_group": "P-3m1", "property": "relaxed structure and formation energy", "method": {"name": "r²SCAN", "program": "dft", "known_error": "On compounds other than oxides and halides in our tests, it missed measured formation enthalpies by 0.06 eV per atom and volumes by 1.6% on average. Its competing phases and elements may have used any of our builds. Put on one zero, their energies agreed within 0.13 meV per atom in nine of ten, but about one magnetic run in fifty ended in another state."}, "notes": ["A learned potential took the relaxation's first steps, and DFT finished it. No distortion of lower symmetry was looked for, except any that an order of spins or orbitals brings, so the crystal may be unstable against one.", "The hull is built from a list of measured and predicted phases of these elements, in the same method. Most of those were relaxed by a learned potential and then loosely by DFT, which in a few left the potential's cell as it was.", "The formation energy leaves out zero-point energy, which matters with so much hydrogen.", "A label such as Na1 counts that element's sites, in the structure's order.", "The formation energy is relative to bcc Na, bcc Li, hcp Zn and H₂ molecules.", "Our list of phases has no other structure of this formula, so none was compared.", "The gap in r²SCAN is typically 20 to 30% too narrow, by our tests."], "values": {"formation_energy_eV_per_atom": -0.242, "energy_above_hull_meV_per_atom": 3, "cohesive_energy_eV_per_atom": 2.13, "band_gap_eV": 4.58, "gap_is_direct": false, "least_direct_gap_eV": 4.81, "density_g_per_cm3": 2.24, "volume_Å3_per_atom": 11.35, "magnetic_order": "none", "dimensions_of_bonding": 3, "is_polar": false, "nearest_neighbours_Å": {"Zn–H": 1.58, "Li–H": 1.95, "Na–H": 2.14}, "neighbours": {"Na1": "12 H (6 at 2.60 and 6 at 3.04 Å) [distorted NaH₁₂ icosahedron]", "Na2": "10 H (1 at 2.14, 6 at 2.64 and 3 at 2.71 Å)", "Li": "6 H at 1.95 Å [LiH₆ octahedron, angles 86 to 94°]", "Zn": "4 H (1 at 1.58 and 3 at 1.65 Å) [ZnH₄ tetrahedron, angles 105 to 114°]", "H1": "1 Zn at 1.58 Å and 4 Na (1 at 2.14 and 3 at 3.04 Å)", "H2": "1 Zn at 1.65 Å, 1 Li at 1.95 Å and 4 Na (1 at 2.60, 2 at 2.64 and 1 at 2.71 Å)"}, "shortest_distances_of_other_pairs_Å": {"Na–Zn": 2.91, "Na–Li": 3.21, "Li–Zn": 3.57, "Na–Na": 3.68}, "lowest_mixture_of_other_formulas": [{"formula": "Na2ZnH4", "space_group": "Pnma", "share_of_atoms": 0.75, "formation_energy_eV_per_atom": -0.232, "structure_is_by_analogy": true}, {"formula": "Li2ZnH4", "space_group": "Pnma", "share_of_atoms": 0.25, "formation_energy_eV_per_atom": -0.282, "structure_is_by_analogy": true}], "energy_above_that_mixture_meV_per_atom": 3}, "structure": {"cell": {"a": 5.26, "c": 6.628}, "sites": [["Na", "1a", 0, 0, 0], ["Na", "2d", "1/3", "2/3", 0.3431], ["Li", "1b", 0, 0, 0.5], ["Zn", "2d", "1/3", "2/3", 0.7828], ["H", "2d", "1/3", "2/3", 0.0206], ["H", "6i", 0.1681, 0.8319, 0.6828]], "relaxed_in": "r²SCAN", "before_relaxation": {"source": "a calculated one from the Alexandria database", "space_group": "P-3m1", "cell": {"a": 5.256, "c": 6.639}, "sites": [["Na", "1a", 0, 0, 0], ["Na", "2d", "1/3", "2/3", 0.3454], ["Li", "1b", 0, 0, 0.5], ["Zn", "2d", "1/3", "2/3", 0.7849], ["H", "2d", "1/3", "2/3", 0.0246], ["H", "6i", 0.1664, 0.8336, 0.6828]]}}, "notes_on_the_results": {"notes": ["Through its 12 H, Na1 shares faces with 6 Na and 2 Li, edges with 6 Na and 6 Zn, and corners with 6 Na. Through its 10 H, Na2 shares faces with 6 Na, 3 Li and 1 Zn, edges with 3 Zn, and corners with 9 Na and 1 Zn. Through its 6 H, Li shares faces with 8 Na, and corners with 6 Zn. Through its 4 H, Zn shares a face with 1 Na, edges with 6 Na, and corners with 1 Na and 3 Li.", "No moments survive from a start with parallel spins.", "The band gap is indirect, from a point near k = (0.25, 0.25, 0.5) to M. The least direct gap lies at M. Here k is in the reciprocal axes of the conventional cell."]}, "run_times": {"relaxation_and_ground_state": ["The learned potential PET-MAD, first guess at the structure, which DFT may not use (14 atoms): 14 s on 4 vCPUs (AMD EPYC).", "r²SCAN single point, 2 runs (14 atoms): 7 s (72 k-points, spin-polarised) and 11 s (288 k-points) on 4 vCPUs (Intel Xeon).", "r²SCAN relaxation (14 atoms, 72 k-points, 5 steps): 13 s on 4 vCPUs (Intel Xeon).", "r²SCAN single point with band energies, 2 runs (14 atoms, 72 k-points): 15 s (bands at 50 k-points) and 20 s (bands at 79 k-points) on 4 vCPUs (Intel Xeon).", "Together these used 5.3 vCPU-minutes."]}}